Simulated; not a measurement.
{"formula": "CeFe4P12", "space_group": "Im-3", "property": "magnetic order and moments", "units": {"net spin moment": "μB per formula unit", "spin moment of Ce": "μB"}, "notes": ["An atom's calculated moment is the spin within a sphere whose radius is about 0.4 of its shortest bond. That isn't what is measured: in an ionic crystal it leaves out part of the ion's spin, a tenth in one test. So no difference from a measured moment is worked out.", "A ground state's magnetic order is among collinear orders.", "A ground state's net spin moment is of the spins alone.", "A ground state's spin moment of Ce is of the spin within an atomic sphere.", "A hybrid's magnetic order is among a few collinear orders from r²SCAN's search.", "The starting structure is a calculated one from the Materials Project, with 17 atoms in the primitive cell.", "The ground states with a U are in PBE+U (U = 3.5 eV on Fe).", "Each ground state has the lowest of a few collinear magnetic orders, which needn't be the real crystal's.", "A method without structure_from relaxed the crystal itself. Its time sums all of its runs on this crystal, with any search of magnetic orders. A method with structure_from starts from that ground state, whose runs its time leaves out, and so does one with relaxed_again_from, which then relaxes the crystal by its own method. Runs on elements and free atoms, which many crystals share, are mostly left out too. Machines differ, so like runs' times can differ severalfold. K-points are counted before symmetry."], "calculated": {"the local density approximation": [{"method": "LDA", "program": "our DFT code", "values": {"magnetic order": "none", "net spin moment": 0.0, "spin moment of Ce": 0.0}, "vCPU_hours": 0.53, "longest_run": "Our DFT code, LDA single point (17 atoms, 6×6×6 k-mesh, spin-polarised, light settings): 79 s on 4 vCPUs (Intel Xeon)"}], "GGAs": [{"method": "AM05", "program": "VASP 6.6.1", "values": {"magnetic order": "none", "net spin moment": 0.0, "spin moment of Ce": 0.0}}, {"method": "BLYP", "program": "our DFT code", "values": {"magnetic order": "none", "net spin moment": 0.0, "spin moment of Ce": 0.0}, "vCPU_hours": 2.2, "longest_run": "Our DFT code, BLYP single point (17 atoms, 5×5×5 k-mesh, spin-polarised, light settings): 2.6 min on 16 vCPUs (Intel Xeon)"}, {"method": "PBE", "program": "VASP 6.6.1", "values": {"magnetic order": "none", "net spin moment": 0.0, "spin moment of Ce": 0.0}}, {"method": "PBE", "program": "our DFT code", "values": {"magnetic order": "none", "net spin moment": 0.0, "spin moment of Ce": 0.0}, "vCPU_hours": 0.56, "longest_run": "Our DFT code, PBE single point (34 atoms, 54 k-points, spin-polarised, light settings): 1.9 min on 4 vCPUs (Intel Xeon)"}, {"method": "PBEsol", "program": "our DFT code", "values": {"magnetic order": "none", "net spin moment": 0.0, "spin moment of Ce": 0.0}, "vCPU_hours": 0.44, "longest_run": "Our DFT code, PBEsol single point (34 atoms, 54 k-points, spin-polarised, light settings): 83 s on 4 vCPUs (Intel Xeon)"}, {"method": "PBEsol", "program": "VASP 6.6.1", "values": {"magnetic order": "none", "net spin moment": 0.0, "spin moment of Ce": 0.0}}, {"method": "revPBE", "program": "our DFT code", "values": {"magnetic order": "none", "net spin moment": 0.0, "spin moment of Ce": 0.0}, "vCPU_hours": 0.51, "longest_run": "Our DFT code, revPBE single point (34 atoms, 54 k-points, spin-polarised, light settings): 85 s on 4 vCPUs (Intel Xeon)"}, {"method": "RPBE", "program": "our DFT code", "values": {"magnetic order": "none", "net spin moment": 0.0, "spin moment of Ce": 0.0}, "vCPU_hours": 0.67, "longest_run": "Our DFT code, RPBE single point (17 atoms, 5×5×5 k-mesh, spin-polarised, light settings): 3.2 min on 4 vCPUs (Intel Xeon)"}], "GGAs with dispersion forces": [{"method": "BEEF-vdW", "program": "VASP 6.6.1", "values": {"magnetic order": "none", "net spin moment": 0.0, "spin moment of Ce": 0.0}}, {"method": "optB86b-vdW", "program": "VASP 6.6.1", "values": {"magnetic order": "none", "net spin moment": 0.0, "spin moment of Ce": 0.0}}, {"method": "optB88-vdW", "program": "VASP 6.6.1", "values": {"magnetic order": "none", "net spin moment": 0.0, "spin moment of Ce": 0.0}}, {"method": "PBE+D3", "program": "our DFT code", "values": {"magnetic order": "none", "net spin moment": 0.0, "spin moment of Ce": 0.0}, "vCPU_hours": 0.64, "longest_run": "Our DFT code, PBE+D3 single point (34 atoms, 54 k-points, spin-polarised, light settings): 78 s on 4 vCPUs (Intel Xeon)"}, {"method": "rev-vdW-DF2", "program": "VASP 6.6.1", "values": {"magnetic order": "none", "net spin moment": 0.0, "spin moment of Ce": 0.0}}, {"method": "revPBE+D3", "program": "our DFT code", "values": {"magnetic order": "none", "net spin moment": 0.0, "spin moment of Ce": 0.0}, "vCPU_hours": 0.62, "longest_run": "Our DFT code, revPBE+D3 single point (17 atoms, 6×6×6 k-mesh, spin-polarised, light settings): 82 s on 4 vCPUs (Intel Xeon)"}, {"method": "rVV10", "program": "VASP 6.6.1", "values": {"magnetic order": "none", "net spin moment": 0.0, "spin moment of Ce": 0.0}}, {"method": "vdW-DF-cx", "program": "VASP 6.6.1", "values": {"magnetic order": "none", "net spin moment": 0.0, "spin moment of Ce": 0.0}}, {"method": "vdW-DF2", "program": "VASP 6.6.1", "values": {"magnetic order": "none", "net spin moment": 0.0, "spin moment of Ce": 0.0}}, {"method": "vdW-DF3-opt2", "program": "VASP 6.6.1", "values": {"magnetic order": "none", "net spin moment": 0.0, "spin moment of Ce": 0.0}}], "meta-GGAs": [{"method": "LAK", "program": "VASP 6.6.1", "qualified_as": {"magnetic order": "its energy against the other sort of order wasn't established"}, "values": {"magnetic order": "ferrimagnetic", "net spin moment": 0.01, "spin moment of Ce": 0.64}}, {"method": "MS2", "program": "VASP 6.6.1", "values": {"magnetic order": "ferrimagnetic", "net spin moment": 0.0, "spin moment of Ce": 0.41}}, {"method": "OFR2", "program": "VASP 6.6.1", "values": {"magnetic order": "none", "net spin moment": 0.0, "spin moment of Ce": 0.0}}, {"method": "revTPSS", "program": "VASP 6.6.1", "values": {"magnetic order": "none", "net spin moment": 0.0, "spin moment of Ce": 0.0}}, {"method": "r²SCAN", "program": "our DFT code", "values": {"magnetic order": "none", "net spin moment": 0.0, "spin moment of Ce": 0.0}, "vCPU_hours": 0.21, "longest_run": "Our DFT code, r²SCAN single point (17 atoms, 4×4×4 k-mesh, spin-polarised): 58 s on 4 vCPUs (AMD EPYC)"}, {"method": "r²SCAN", "program": "VASP 6.6.1", "values": {"magnetic order": "none", "net spin moment": 0.0, "spin moment of Ce": 0.0}}, {"method": "r²SCAN+D3", "program": "our DFT code", "values": {"magnetic order": "none", "net spin moment": 0.0, "spin moment of Ce": 0.0}, "vCPU_hours": 0.41, "longest_run": "Our DFT code, r²SCAN+D3 single point (17 atoms, 4×4×4 k-mesh, spin-polarised): 4.1 min on 4 vCPUs (Intel Xeon)"}, {"method": "r²SCAN+D4", "program": "our DFT code", "values": {"magnetic order": "none", "net spin moment": 0.0, "spin moment of Ce": 0.0}, "vCPU_hours": 0.41, "longest_run": "Our DFT code, r²SCAN+D4 single point (17 atoms, 4×4×4 k-mesh, spin-polarised): 4.1 min on 4 vCPUs (Intel Xeon)"}, {"method": "r²SCAN+rVV10", "program": "our DFT code", "values": {"magnetic order": "none", "net spin moment": 0.0, "spin moment of Ce": 0.0}, "vCPU_hours": 0.42, "longest_run": "Our DFT code, r²SCAN+rVV10 single point (17 atoms, 4×4×4 k-mesh, spin-polarised): 2.6 min on 4 vCPUs (Intel Xeon)"}, {"method": "r²SCAN-L", "program": "VASP 6.6.1", "values": {"magnetic order": "none", "net spin moment": 0.0, "spin moment of Ce": 0.0}}], "functionals with a Hubbard U": [{"method": "PBE+U", "program": "our DFT code", "values": {"magnetic order": "none", "net spin moment": 0.0, "spin moment of Ce": 0.0}, "vCPU_hours": 16, "longest_run": "Our DFT code, PBE+U relaxation (17 atoms, 6×6×6 k-mesh, spin-polarised, 7 steps): 19 min on 16 vCPUs (Intel Xeon)"}], "hybrid functionals": [{"method": "B3LYP", "program": "our DFT code", "qualified_as": {"magnetic order": "its energy against the other sort of order wasn't established"}, "values": {"magnetic order": "ferrimagnetic", "net spin moment": 0.06, "spin moment of Ce": 0.88}, "vCPU_hours": 3.1, "longest_run": "Our DFT code, B3LYP relaxation (17 atoms, 32 k-points, spin-polarised, 5 steps): 3.8 min on 16 vCPUs (AMD EPYC)"}, {"method": "HSE06", "program": "our DFT code", "qualified_as": {"magnetic order": "its energy against the other sort of order wasn't established"}, "values": {"magnetic order": "ferrimagnetic", "net spin moment": 0.06, "spin moment of Ce": 0.84}, "vCPU_hours": 4.0, "longest_run": "Our DFT code, HSE06 single point (17 atoms, 32 k-points, spin-polarised): 4.9 min on 16 vCPUs (Intel Xeon)"}, {"method": "HSE06+D3", "program": "our DFT code", "qualified_as": {"magnetic order": "its energy against the other sort of order wasn't established"}, "values": {"magnetic order": "ferrimagnetic", "net spin moment": 0.06, "spin moment of Ce": 0.73}, "vCPU_hours": 3.2, "longest_run": "Our DFT code, HSE06+D3 relaxation (17 atoms, 32 k-points, spin-polarised, 5 steps): 3.9 min on 16 vCPUs (AMD EPYC)"}, {"method": "HSEsol", "program": "our DFT code", "qualified_as": {"magnetic order": "its energy against the other sort of order wasn't established"}, "values": {"magnetic order": "ferrimagnetic", "net spin moment": 0.06, "spin moment of Ce": 0.72}, "vCPU_hours": 3.5, "longest_run": "Our DFT code, HSEsol relaxation (17 atoms, 32 k-points, spin-polarised, 7 steps): 4.6 min on 16 vCPUs (AMD EPYC)"}, {"method": "PBE0", "program": "our DFT code", "qualified_as": {"magnetic order": "its energy against the other sort of order wasn't established"}, "values": {"magnetic order": "ferrimagnetic", "net spin moment": 0.06, "spin moment of Ce": 0.82}, "vCPU_hours": 3.5, "longest_run": "Our DFT code, PBE0 relaxation (17 atoms, 32 k-points, spin-polarised, 5 steps): 5.0 min on 16 vCPUs (AMD EPYC)"}, {"method": "r²SCAN0", "program": "our DFT code", "qualified_as": {"magnetic order": "its energy against the other sort of order wasn't established"}, "values": {"magnetic order": "ferrimagnetic", "net spin moment": 0.06, "spin moment of Ce": 0.95}, "vCPU_hours": 4.2, "longest_run": "Our DFT code, r²SCAN0 relaxation (17 atoms, 32 k-points, spin-polarised, 6 steps): 5.8 min on 16 vCPUs (AMD EPYC)"}, {"method": "r²SCANh", "program": "our DFT code", "qualified_as": {"magnetic order": "its energy against the other sort of order wasn't established"}, "values": {"magnetic order": "ferrimagnetic", "net spin moment": 0.06, "spin moment of Ce": 0.66}, "vCPU_hours": 3.4, "longest_run": "Our DFT code, r²SCANh relaxation (17 atoms, 32 k-points, spin-polarised, 4 steps): 3.9 min on 16 vCPUs (AMD EPYC)"}]}, "without_a_value": [{"methods": ["r²SCAN in ABINIT"], "why": "Our set-up doesn't run it."}, {"methods": ["SCAN in VASP"], "why": "Our set-up doesn't run it."}, {"methods": ["linear response for U and V", "linear response for U and V in r²SCAN"], "why": "It ran, and gave no value of this that we count."}]}